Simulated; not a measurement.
{"formula": "Li3Tm3ZrSe8", "space_group": "R-3m", "property": "band gap", "method": {"name": "HSE06, without phonons or spin–orbit coupling", "program": "our DFT code", "known_error": "In our tests on six semiconductors with 4f electrons in the core, HSE06's gap was narrower than the measured one, mostly an edge of absorption, by 0.35 eV on average and by up to 0.6."}, "notes": ["HSE06's band edges were sought on its k-mesh, at points where the ground state's bands lie at or near their edges, and where its own levels pointed to a narrower gap. So a place that symmetry doesn't fix is usually taken from those bands, and is only rough.", "Real 4f levels can lie within the gap, and absorb light below it.", "Coordinates of k are in the reciprocal axes of the conventional cell.", "The remaining notes are on the crystal's structure and ground state.", "Tm is calculated as trivalent, with its 4f electrons held in the core, so their moment and levels are left out. Its PAW file is pslibrary's, regenerated with an added f projector that was set by agreement with VASP.", "Tm's empty 4f level may really lie below the conduction band, and narrow the gap."], "values": {"band_gap_eV": 2.0, "gap_type": "indirect, but nearly direct", "valence_top_at": "near k = (0.1, 0.1, 0)", "conduction_bottom_at": "Γ", "least_direct_gap_eV": 2.02, "least_direct_gap_at": "Γ"}, "structure": {"cell": {"a": 7.949, "c": 19.408}, "sites": [["Li", "9d", 0.5, 0, 0.5], ["Tm", "9e", 0.5, 0, 0], ["Zr", "3a", 0, 0, 0], ["Se", "6c", 0, 0, 0.2502], ["Se", "18h", 0.1612, 0.8388, 0.0807]], "relaxed_in": "r²SCAN", "starting_structure": "a calculated one from the Alexandria database"}, "ground_state": {"method": "r²SCAN", "program": "our DFT code", "energy_above_hull_meV_per_atom": 4, "band_gap_eV": 1.58, "magnetic_order_without_4f_moments": "none"}, "notes_on_the_results": {"notes": ["At their nearest, the two edges' k-points lie 0.16 Å⁻¹ apart."]}, "run_times": {"this_property": ["Our DFT code, HSE06 single point with band energies (15 atoms, 3×3×3 k-mesh, bands at 4 k-points): 2.0 min on 16 vCPUs (Intel Xeon)."]}}